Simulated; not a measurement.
{"formula": "MoFeAs", "space_group": "Pnma", "property": "Bader charges", "method": {"name": "r²SCAN, with Bader's analysis of the density", "program": "our DFT code", "known_error": "In our tests on over 100 crystals, our DFT code's and VASP's mean charges of an element differed by 0.01 e in the median, and by about 0.3 e at most, in perchlorates, where our DFT code's match a calculation with all the electrons."}, "notes": ["A Bader charge is not an oxidation state: in a salt it's usually smaller, and in an alloy it also counts how the atoms share the space.", "Our own script averages the atoms' charges, and gives any maximum of the density on a bond between two like atoms of a non-metal or metalloid to those atoms.", "Electrons between the atoms, as in an electride, count as an atom's unless the density has a maximum there.", "The remaining notes are on the crystal's structure and ground state.", "r²SCAN puts the magnetic metals Cr, Fe and Co too low in energy beside many of their compounds, so one that has been made can seem unstable, most of all where that element is among its competing phases.", "r²SCAN can give a metal moments that are too large, or that the real one lacks, and can choose the wrong order."], "values": {"mean_charges_e": {"Mo": 0.66, "Fe": 0.14, "As": -0.8}, "mean_basin_volumes_Å3": {"Mo": 14.5, "Fe": 10.7, "As": 15.5}}, "structure": {"cell": {"a": 6.019, "b": 3.913, "c": 6.92}, "sites": [["Mo", "4c", 0.0158, 0.25, 0.1864], ["Fe", "4c", 0.1399, 0.25, 0.5617], ["As", "4c", 0.2606, 0.25, 0.8847]], "relaxed_in": "r²SCAN", "starting_structure": "a calculated one from the Alexandria database"}, "ground_state": {"method": "r²SCAN", "program": "our DFT code", "energy_above_hull_meV_per_atom": 197, "magnetic_order": "antiferromagnetic"}, "run_times": {"this_property": ["Our DFT code, r²SCAN single point with Bader charges (12 atoms, 600 k-points, spin-polarised): 2.6 min on 16 vCPUs (Intel Xeon)."]}}